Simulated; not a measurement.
{"material": "amorphous In₅₄Sn₄₆ oxide", "family": "amorphous oxide semiconductors", "design": {"base": "Sn", "second": "In", "second_percent": 54, "third": null, "third_percent": 0, "fourth": null, "fourth_percent": 0}, "nominal_atomic_percent": {"In": 19.78, "O": 63.37, "Sn": 16.85}, "method": "The learned potential PET-MAD-S 1.6 cooled 6 melts of about 101 atoms (starting temperature 3500 to 4000 K) at 77 to 250 K/ps, with its pressure corrected to DFT's, to 45% of their starting temperature, and then to 300 K in a few ps. r²SCAN+rVV10 then relaxed each glass's atoms and volume at 0 K. Springs kept the hot anions from pairing. So fast a quench leaves more disorder than a real glass has, and the composition may really crystallise or unmix. VASP then calculated the cells in r²SCAN+rVV10 at one k-point, without spin. A cell counts as relaxed if no force is over 0.15 eV/Å. A learned potential proposes how the ions follow a strain or a field, and directions in which it slides are pinned. That can leave one cell's modulus a fifth too high. The moduli are Voigt's averages, an upper bound. Neighbours are counted within 1.32 times the cation's usual distance to its three nearest anions, and their means are over the cations. The mean bond length averages each kind of bond's median. The formation energy is from the elements' crystals and molecules, whose runs had their own cutoff and k-meshes, with no correction. The electrons' responses are plain r²SCAN's. The spectrum is of independent electrons on a finer mesh, with the empty bands raised by HSE06's shift. Tauc's line is fitted where α is 30,000 to 200,000 per cm, and no gap is given where it ends well below the cells' lowest transitions. The index is at 633 nm, from ε∞ in a finite field, with that spectrum's dispersion.", "check_against_measurements": {"summary": "Against measurements on dense films and bulk glasses of oxides and oxynitrides, this method's mean error, and its root-mean-square error in a change, were: density 1% low and 5% (45 cases); Young's modulus 18% low and 21% (29 cases); index 1% high and 3% (34 cases); dielectric constant κ 3% low and 37% (76 cases); Tauc gap 13% low and 23% (31 cases, and 1 with no value). Over amorphous materials of all sorts, they were 1% high and 2% for 50 bond lengths, and 1% high and 13% for 53 coordination numbers. No formation energy or thermal conductivity was compared.", "properties": {"density": {"bar": "met", "least_change_taken_as_resolved": "12%"}, "Young's modulus": {"bar": "missed, with an error in a change of 21% (23% among films), against a bar of 11% and 64% for predicting no change", "least_change_taken_as_resolved": "26%"}, "refractive index": {"bar": "missed, with an error in a change of 4.1% among films, against a bar of 3.5% and 19% for predicting no change", "least_change_taken_as_resolved": "7%"}, "dielectric constant κ": {"bar": "missed, with an error in a change of 37% (45% among films), against a bar of 15% and 90% for predicting no change", "least_change_taken_as_resolved": "57%"}, "mean bond length": {"bar": "missed, with an error in a change of 2.7% among films, against a bar of 2% and 22% for predicting no change", "least_change_taken_as_resolved": "4%"}, "mean coordination number": {"bar": "missed, with an error in a change of 13% (15% among films), against a bar of 10% and 69% for predicting no change", "least_change_taken_as_resolved": "17%"}}}, "density_g_per_cm3": {"mean": 6.731, "standard_error": 0.041, "cells": 6}, "youngs_modulus_gpa": {"mean": 115.097, "standard_error": 4.259, "cells": 6}, "static_dielectric_constant": {"mean": 16.424, "standard_error": 0.477, "cells": 4}, "mean_coordination": {"mean": 5.793, "standard_error": 0.031, "cells": 6}, "mean_bond_length_angstrom": {"mean": 2.119, "standard_error": 0.002, "cells": 6}, "formation_energy_ev_per_atom": {"mean": -1.772, "standard_error": 0.005, "cells": 6}, "reuss_lower_bound_on_youngs_modulus_gpa": 103.321, "neighbours": {"In": {"O": {"number": 5.8, "median_distance_angstrom": 2.165}}, "O": {"In": {"number": 1.812, "median_distance_angstrom": 2.165}, "Sn": {"number": 1.536, "median_distance_angstrom": 2.063}}, "Sn": {"O": {"number": 5.784, "median_distance_angstrom": 2.063}}}, "run_times": ["melt and quench on the learned potential PET-MAD-S 1.6, 6 runs (101 atoms): 7,774 to 11,897 s each on 4 vCPUs (Intel Xeon).", "r²SCAN+rVV10 relaxation in VASP, 6 runs (101 atoms): 590 to 2,194 s each on 16 vCPUs (Intel Xeon).", "r²SCAN response to a field in VASP, 4 runs (101 atoms): 1,513 to 2,432 s each on 16 vCPUs (AMD EPYC, Intel Xeon).", "r²SCAN+rVV10 force constants in VASP, 4 runs (101 atoms): 945 to 1,874 s each on 16 vCPUs (AMD EPYC, Intel Xeon).", "r²SCAN+rVV10 elastic constants in VASP, 6 runs (101 atoms): 1,116 to 2,085 s each on 16 vCPUs (AMD EPYC, Intel Xeon).", "HSE06 levels in VASP, 4 runs (101 atoms): 258 to 405 s each on 16 vCPUs (AMD EPYC, Intel Xeon).", "r²SCAN optical spectrum in VASP, 4 runs (101 atoms): 1,442 to 2,340 s each on 16 vCPUs (AMD EPYC, Intel Xeon)."]}